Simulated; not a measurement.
{"formula": "LiSr3SbO6", "space_group": "R-3c", "property": "band gap under pressure", "method": {"name": "r²SCAN, from cells of slightly less and more volume with the shape and atoms relaxed, at 0 K", "program": "dft", "known_error": "In our tests of r²SCAN on nine mostly stiff crystals without moments, the gap's dE/d ln V was on average 1.0 eV from the measured one and its dE/dP 7 meV per GPa, though a soft crystal's error per GPa can be many times that."}, "notes": ["The slopes leave out spin–orbit coupling, which can change them.", "The remaining notes are on the crystal's structure and ground state.", "The gap in r²SCAN is typically 20 to 30% too narrow, by our tests."], "structure": {"cell": {"a": 9.785, "c": 11.204}, "sites": [["Li", "6a", 0, 0, 0.25], ["Sr", "18e", 0.3517, 0, 0.25], ["Sb", "6b", 0, 0, 0], ["O", "36f", 0.0236, 0.1757, 0.3953]], "relaxed_in": "r²SCAN", "starting_structure": "a calculated one from the Materials Project"}, "values": {"gap_slope_with_pressure_meV_per_GPa": 66.0, "gap_slope_with_log_volume_eV": -6.53, "least_direct_gap_slope_with_log_volume_eV": -7.16, "hydrostatic_bulk_modulus_GPa": 98.9}, "ground_state": {"method": "r²SCAN", "program": "dft", "energy_above_hull_meV_per_atom": 0, "band_gap_eV": 4.06, "band_gap_with_spin_orbit_eV": 4.06, "magnetic_order": "none"}, "notes_on_the_results": {"notes": ["With 2% less and more volume (steps of 0.02 in ln V), and the shape and atoms relaxed, the pressure changes by +2.07 and −1.89 GPa, which is a bulk modulus of 98.9 GPa. Each 1% of volume changes a by 0.31% and c by 0.37%.", "The r²SCAN gap changes by +132 meV when squeezed and by −129 meV when stretched, so dE/d ln V is −6.53 eV and dE/dP is 66.0 meV per GPa.", "The least direct gap changes by +145 meV when squeezed and by −142 meV when stretched, so its dE/d ln V is −7.16 eV and its dE/dP is 72.4 meV per GPa."]}, "run_times": {"this_property": ["r²SCAN relaxation in a fixed cell, 5 runs (22 atoms, 128 k-points): from 8 s (1 step) to 17 s (4 steps) on 16 vCPUs (AMD EPYC), summing to 66 s.", "r²SCAN single point with band energies, 3 runs (22 atoms, 32 k-points, bands at 24 k-points): 20 to 22 s each on 4 vCPUs (AMD EPYC), summing to 64 s.", "Together these used 22 vCPU-minutes."]}}